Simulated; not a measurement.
{"formula": "Sr10FeRu4O20", "space_group": "I4/m", "property": "orbital make-up of the electronic states", "method": {"name": "r²SCAN+U (U = 2.5 eV on Fe), with Löwdin's projections of the states", "program": "our DFT code", "known_error": "In our tests on eleven compounds of Cr to Ni, VASP's U, which acts on other orbitals than our DFT code's, gave the d states 1 to 9 points more of the valence edge, in one made the lowest empty state another band's, and moved the d states' centre up by up to 0.4 eV and the anion's p down by up to 0.6 in the five where those were compared, while another choice of orbitals often changes a share by 10 to 60% of itself."}, "notes": ["Our DFT code projects the states on free atoms' orbitals, made orthogonal by Löwdin's method, and our own script averages over energy, so counts and shares are approximate.", "A shell's centre is the mean energy of the middle 80% of its filled states, over all its element's atoms, and its marks are the means around their 10% and 90% points. Its count includes its share of the bonds, so a formally empty shell has one too.", "What a shell has below the lowest energy that is counted, as in the 2s bands of N, O and F, is left out, so its count can be short.", "Energies are from the Fermi level, and states are counted down to −12 eV. A shell may have gaps between its marks, so its centre is a mean and needn't be a level. Weight in a distant band can pull a mark far out, and the centre too.", "The U lowers the filled states of the shell that it acts on and raises the empty ones, so these figures depend on its size.", "Densities of states are of both spins, and are converged to about 5%, except beside narrow peaks and in dips. Those at the Fermi level are averaged over about 0.1 eV, so beside a steep edge they take in its tail.", "The rest of the states lies in shells that aren't named, such as most elements' outer s, or in no orbital, as between the atoms. Most metals' empty p shells aren't projected on, so their neighbours' counts and shares take in part of that weight.", "The empty d shell of Sr is projected on for the shares, and not for the counts.", "The d shell of Sr is wide enough to take in part of the neighbours' states, so its weight at the Fermi level can be too high.", "The remaining notes are on the crystal's structure and ground state.", "r²SCAN+U can choose the wrong magnetic order, or give one to a crystal that really has none."], "caution": "The crystal's structure or ground state is in some doubt; see the notes after the results.", "values": {"filled_shells": {"Fe 3d": {"electrons_per_atom": 5.7, "centre_eV": -6.63, "lower_mark_eV": -8.2, "upper_mark_eV": -2.8}, "Ru 4d": {"electrons_per_atom": 5.8, "centre_eV": -4.3, "lower_mark_eV": -7.3, "upper_mark_eV": -0.6}, "O 2p": {"electrons_per_atom": 5.1, "centre_eV": -3.67, "lower_mark_eV": -6.5, "upper_mark_eV": -1.8}}, "states_at_the_fermi_level_per_eV_per_atom": 0.097, "mean_states_per_eV_per_atom_in_ranges_from_the_fermi_level": {"−1.5 to 0 eV": 0.28, "−0.3 to 0 eV": 0.21, "0 to 0.3 eV": 0.15, "0 to 1.5 eV": 0.19}, "shares_at_the_fermi_level_percent": {"Ru 4d": 61, "O 2p": 32, "Sr 4d": 3, "Fe 3d": 2, "the rest": 2}, "states_at_the_fermi_level_per_eV_per_atom_of_its_element": {"Sr 4d": 0.011, "Fe 3d": 0.067, "Ru 4d": 0.52, "O 2p": 0.055}}, "structure": {"cell": {"a": 8.734, "c": 12.608}, "sites": [["Sr", "4e", 0, 0, 0.3545], ["Sr", "16i", 0.0991, 0.2964, 0.145], ["Fe", "2a", 0, 0, 0], ["Ru", "8h", 0.1988, 0.5999, 0], ["O", "4c", 0, 0.5, 0], ["O", "4e", 0, 0, 0.1612], ["O", "8h", 0.1, 0.7963, 0], ["O", "8h", 0.2996, 0.399, 0], ["O", "16i", 0.1011, 0.2988, 0.3391]], "relaxed_in": "r²SCAN+U (U = 2.5 eV on Fe)", "starting_structure": "a guess, made by putting other elements into another crystal's structure, and relaxing or resizing it with learned potentials"}, "ground_state": {"method": "r²SCAN+U", "program": "our DFT code", "energy_above_hull_meV_per_atom": 0, "magnetic_order": "ferromagnetic", "kind_of_order_is_decided_in_this_method": false}, "notes_on_the_results": {"notes": ["Within 1.5 eV of the Fermi level the density of states, per eV and atom and averaged over about 0.1 eV, is highest (0.57) at −1.35 eV. It stays above half of that from −1.48 to −0.93 eV. Within 1.5 eV of the Fermi level it is lowest (0.044) at −0.35 eV.", "The remaining notes are on the crystal's structure and ground state.", "The magnetic order is undecided, since the lowest states are too close to rank with confidence.", "The electrons with a U may settle in several states, and this is the lowest that a search found in this cell.", "The crystal comes out as a metal with its U, which suits insulators: a U favours moments, and an order of charges or orbitals that would open a gap can be missed.", "The ground state leaves out spin–orbit coupling, which is strong on Ru, and can change or remove the moments, and with them the order and any gap."]}, "run_times": {"this_property": ["Our DFT code, r²SCAN+U single point with density of states, 2 runs (35 atoms, 6×6×6 k-mesh, 11×11×11 k-mesh for the density of states, spin-polarised): 5.0 to 8.5 min each on 16 vCPUs (AMD EPYC).", "Of these, the runs added for the analysis of the shells (methods run: r²SCAN+U) used 80 vCPU-minutes.", "Of these, the runs added for the analysis of the Fermi level (methods run: r²SCAN+U) used 2.3 vCPU-hours.", "A calculation may also rest on runs that weren't added for it."]}}